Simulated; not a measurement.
{"formula": "RbGaCl4", "space_group": "Pnma", "property": "large polarons", "method": {"name": "r²SCAN+rVV10, by Fröhlich's model and Feynman's solution of it, from the band masses, the Born charges and the vibrations at Γ, with the response to a field in r²SCAN", "program": "dft", "known_error": "In our tests on six simple semiconductors and halides, the electrons' coupling lay within 20% of the value that follows from measurements in five (listed by Devreese, arXiv:cond-mat/0004497) and was half of it in CuCl (whose measured phonon we took from memory), and holes, edges of d or f bands and compounds of Pb, Bi or Po weren't tested."}, "notes": ["Masses are in electron masses, at the polar phonons' energy from each band edge, and α is the Fröhlich coupling. The model leaves out short-range forces, which can trap a carrier whatever its α.", "The remaining notes are on the crystal's structure and ground state.", "The gap of a halide in r²SCAN+rVV10 is typically 25 to 35% too narrow, by our tests."], "caution": "Some of these results are doubtful; see the notes after them.", "values": {"electron_frohlich_coupling": null, "electron_polaron_binding_meV": null, "electron_polaron_mass_m_e": null, "hole_frohlich_coupling": null, "hole_polaron_binding_meV": null, "hole_polaron_mass_m_e": null, "mean_longitudinal_polar_phonon_meV": null}, "structure": {"cell": {"a": 10.961, "b": 6.985, "c": 9.237}, "sites": [["Rb", "4c", 0.1835, 0.25, 0.181], ["Ga", "4c", 0.0696, 0.25, 0.6892], ["Cl", "4c", 0.2321, 0.25, 0.5541], ["Cl", "4c", 0.4012, 0.25, 0.9349], ["Cl", "8d", 0.077, -0.0008, 0.8298]], "relaxed_in": "r²SCAN+rVV10", "starting_structure": "a measured one from the Crystallography Open Database"}, "ground_state": {"method": "r²SCAN+rVV10", "program": "dft", "energy_above_hull_meV_per_atom": 0, "magnetic_order": "none"}, "notes_on_the_results": {"notes": ["A vibration at Γ is imaginary, at 27i cm⁻¹, so the crystal would distort. That vibration's kinetic energy is 78% Cl and 21% Rb.", "ε∞ is 2.56. What follows is for the undistorted crystal, and leaves out any vibration that stays imaginary with the long wave's own field. By the others, 1/ε∞ − 1/ε₀, as a mean over directions, is 0.262. The longitudinal polar modes that screen most lie between 3 and 50 meV. One mean stands for them only roughly. Of all this, only ε∞ counts as a value.", "Electrons, at Γ: the conductivity mass is 0.56, and α uses ⟨√m⟩² = 0.56. Summed over the polar modes, α is 7.87, and with a mean phonon of 11 meV the length √(ħ/2mω) is 25.1 Å. The polaron is bound by 102 meV, and its mass is 17. The polaron's binding and mass are unsure, since so strongly coupled a carrier may well trap itself and hop, which a large polaron's model doesn't describe. None of these numbers for the electrons counts as a value, since the crystal would distort.", "Holes, at Γ: their bands are flat in some direction, so they have no mass, and the model doesn't apply."]}, "run_times": {"this_property": ["r²SCAN+rVV10 finite-difference Γ-point phonons with their ground state (24 atoms, 16 k-points): 3.0 min on 16 vCPUs (AMD EPYC).", "r²SCAN DFPT permittivity and Born charges with their ground state (24 atoms, 16 k-points, further k-points of its own for the field's response): 37 s on 16 vCPUs (AMD EPYC).", "r²SCAN+rVV10 single point with band energies (24 atoms, 16 k-points, bands at 56 k-points): 30 s on 16 vCPUs (AMD EPYC).", "Together these used 65 vCPU-minutes."]}}